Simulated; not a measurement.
{"formula": "Na4BiSb3Te8", "space_group": "R-3m", "property": "electric field gradients and quadrupole couplings", "method": {"name": "r²SCAN+rVV10", "program": "dft", "known_error": "In our tests on 74 crystals, 83 quadrupole couplings of various elements lay typically 10% from the measured ones, and within 25% four times in five, though small ones can be far off."}, "notes": ["The gradients are for atoms at rest. Vzz is the tensor's principal value of largest size. A coupling is the size of eQVzz/h, for the isotope's tabulated quadrupole moment Q (Stone, IAEA, INDC(NDS)-0833, 2021, and for Bi arXiv:2503.19488). A site's number counts its element's sites in the structure's order. The gradients are calculated with harder PAW data than usual, which can change the gradients at elements other than Bi by about a tenth.", "Spin–orbit coupling is left out, which can move the gradients at and beside Bi, Sb and Te. In our tests it moved some heavy elements' by next to nothing, and Bi's in Bi₂Se₃ by over half.", "The remaining notes are on the crystal's structure and ground state.", "Without spin–orbit coupling, the gap in r²SCAN+rVV10 of a compound of Pb, Bi or Po can be far wider than the real one, as it is in PbTe and Bi₂Te₃.", "With spin–orbit coupling a gap in r²SCAN+rVV10 is usually too narrow, so it needn't be nearer the real one than the gap without."], "values": {"sites": {"Na1": {"Vzz_1e21_V_per_m2": -0.17, "asymmetry": 0.0, "isotope": "23Na", "quadrupole_coupling_size_MHz": 0.427, "highest_NQR_line_MHz": 0.213}, "Na2": {"Vzz_1e21_V_per_m2": -0.144, "asymmetry": 0.26, "isotope": "23Na", "quadrupole_coupling_size_MHz": 0.361, "highest_NQR_line_MHz": 0.183}, "Bi": {"Vzz_1e21_V_per_m2": 4.08, "asymmetry": 0.0, "Vzz_axis": "along c", "isotope": "209Bi", "quadrupole_coupling_size_MHz": 41.6, "highest_NQR_line_MHz": 6.94}, "Sb": {"Vzz_1e21_V_per_m2": 1.56, "asymmetry": 0.26, "isotope": "121Sb", "quadrupole_coupling_size_MHz": 20.5, "highest_NQR_line_MHz": 6.06}, "Te1": {"Vzz_1e21_V_per_m2": -1.72, "asymmetry": 0.0}, "Te2": {"Vzz_1e21_V_per_m2": -4.05, "asymmetry": 0.44}}}, "structure": {"cell": {"a": 8.792, "c": 22.501}, "sites": [["Na", "3a", 0, 0, 0], ["Na", "9e", 0.5, 0, 0], ["Bi", "3b", 0, 0, 0.5], ["Sb", "9d", 0.5, 0, 0.5], ["Te", "6c", 0, 0, 0.2446], ["Te", "18h", 0.1641, 0.8359, 0.0878]], "relaxed_in": "r²SCAN+rVV10", "starting_structure": "a calculated one from the Alexandria database"}, "ground_state": {"method": "r²SCAN+rVV10", "program": "dft", "energy_above_hull_meV_per_atom": 1, "magnetic_order": "none"}, "notes_on_the_results": {"notes": ["By Löwdin's projections, Bi's p orbital along the axis of Vzz holds 0.83 electrons, and the two across it 0.84 each on average. These counts move charge from anions to cations, so they compare only between sites with like neighbours, and to about 0.03 electron. In our tests an imbalance of under 0.2 electron followed the gradient poorly."]}, "run_times": {"this_property": ["r²SCAN+rVV10 single point with electric field gradients (16 atoms, 108 k-points, 800 eV cutoff): 42 s on 16 vCPUs (Intel Xeon).", "r²SCAN+rVV10 single point (16 atoms, 108 k-points): 18 s on 16 vCPUs (Intel Xeon).", "Together these used 16 vCPU-minutes."]}}